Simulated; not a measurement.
{"formula": "Ag7AlF12", "space_group": "P-1", "property": "band gap", "method": {"name": "HSE06, without phonons or spin–orbit coupling", "program": "dft", "known_error": "We have no test on such magnets, and in our tests on 44 magnetic insulators of 3d metals HSE06 missed the measured gap by 0.7 eV on average."}, "notes": ["Whether the gap is direct is judged in the zone of the magnetic cell, which is twice as large as the crystal's primitive cell and folds its bands.", "The remaining notes are on the crystal's structure and ground state.", "r²SCAN can choose the wrong magnetic order, or give one to a crystal that really has none."], "values": {"band_gap_eV": 1.19, "gap_type": "direct", "least_direct_gap_eV": 1.19, "sizes_of_the_largest_moments_within_atomic_spheres_μB": {"Ag": 0.54, "F": 0.1}}, "structure": {"cell": {"a": 5.931, "b": 6.914, "c": 8.075, "alpha": 105.81, "beta": 100.43, "gamma": 114.91}, "sites": [["Ag", "1a", 0, 0, 0], ["Ag", "2i", 0.2128, 0.4939, 0.8612], ["Ag", "2i", 0.2727, 0.4972, 0.3953], ["Ag", "2i", 0.4909, 0.9732, 0.7507], ["Al", "1b", 0, 0, 0.5], ["F", "2i", 0.028, 0.7476, 0.5017], ["F", "2i", 0.1639, 0.1422, 0.7472], ["F", "2i", 0.196, 0.6566, 0.1779], ["F", "2i", 0.1985, 0.8097, 0.8923], ["F", "2i", 0.3179, 0.1313, 0.4716], ["F", "2i", 0.4012, 0.3308, 0.1473]], "relaxed_in": "r²SCAN", "starting_structure": "a calculated one from the Alexandria database"}, "ground_state": {"method": "r²SCAN", "program": "dft", "energy_above_hull_meV_per_atom": 18, "band_gap_eV": 0.35, "magnetic_order": "antiferromagnetic"}, "notes_on_the_results": {"notes": ["The remaining notes are on the crystal's structure and ground state.", "The crystal's relaxation began in space group R-3 with 20 atoms in the primitive cell, and didn't keep that symmetry."]}, "run_times": {"this_property": ["HSE06 single point with band energies (40 atoms, 18 k-points, bands at 8 k-points, spin-polarised): 83 s on 32 vCPUs (AMD EPYC)."]}}